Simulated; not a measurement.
{"formula": "CsZnSnCl5", "space_group": "C2/c", "property": "orbital make-up of the electronic states", "method": {"name": "r²SCAN+rVV10, with Löwdin's projections of the states", "program": "our DFT code", "known_error": "In our tests on 61 crystals, our DFT code and VASP agreed within 0.05 eV on a centre and 1 point on a share nine times in ten, but another choice of orbitals often changes a share by 10 to 60% of itself, and typically moves a centre by 0.1 eV, or by 0.3 for an early metal's d and 0.7 for a metal's p."}, "notes": ["Our DFT code projects the states on free atoms' orbitals, made orthogonal by Löwdin's method, and our own script averages over energy, so counts and shares are approximate.", "A shell's centre is the mean energy of the middle 80% of its filled states, over all its element's atoms, and its marks are the means around their 10% and 90% points. Its count includes its share of the bonds, so a formally empty shell has one too.", "In our tests against measurement (in arXiv:1505.05245 and arXiv:2007.11150), r²SCAN put the d states of Zn and Cd 1.6 to 3.2 eV too high.", "Energies are from the valence-band top, and states are counted down to −17 eV. A shell may have gaps between its marks, so its centre is a mean and needn't be a level. Weight in a distant band can pull a mark far out, and the centre too.", "The shares of the highest filled and the lowest empty state are means over any states that are degenerate with them. Those within 0.3 eV can differ, since a flatter band nearby can outweigh that state.", "The rest of the states lies in shells that aren't named, such as most elements' outer s, or in no orbital, as between the atoms. Most metals' empty p shells aren't projected on, so their neighbours' counts and shares take in part of that weight.", "The empty d shell of Cs isn't projected on, so the other atoms' shares take in part of that weight.", "These states are calculated without spin–orbit coupling, which would split Cs 5p and Sn 5p.", "The remaining notes are on the crystal's structure and ground state.", "The gap of a halide in r²SCAN+rVV10 is typically 25 to 35% too narrow, by our tests."], "values": {"filled_shells": {"Cs 5p": {"electrons_per_atom": 6.0, "centre_eV": -7.36, "lower_mark_eV": -7.4, "upper_mark_eV": -6.9}, "Zn 3d": {"electrons_per_atom": 10.0, "centre_eV": -6.34, "lower_mark_eV": -6.6, "upper_mark_eV": -5.1}, "Sn 5s": {"electrons_per_atom": 1.9, "centre_eV": -4.76, "lower_mark_eV": -7.9, "upper_mark_eV": -0.4}, "Sn 5p": {"electrons_per_atom": 1.3, "centre_eV": null, "lower_mark_eV": null, "upper_mark_eV": -2.7}, "Cl 3p": {"electrons_per_atom": 5.6, "centre_eV": -2.77, "lower_mark_eV": -5.0, "upper_mark_eV": -1.8}}, "shares_within_0.3_eV_of_the_valence_band_top_percent": {"Cl 3p": 62, "Sn 5s": 35, "Sn 5p": 1, "the rest": 3}, "shares_within_0.3_eV_of_the_conduction_band_bottom_percent": {"Sn 5p": 64, "Cl 3p": 10, "the rest": 26}, "shares_of_the_highest_filled_state_percent": {"Cl 3p": 63, "Sn 5s": 35, "the rest": 2}, "shares_of_the_lowest_empty_state_percent": {"Sn 5p": 64, "Cl 3p": 7, "the rest": 28}}, "structure": {"cell": {"a": 9.202, "b": 12.541, "c": 9.765, "beta": 114.91}, "sites": [["Cs", "4e", 0, 0.356, 0.25], ["Zn", "4e", 0, 0.6906, 0.25], ["Sn", "4a", 0, 0, 0], ["Cl", "4e", 0, 0.0917, 0.25], ["Cl", "8f", 0.109, 0.2109, 0.6226], ["Cl", "8f", 0.1825, 0.4139, 0.9356]], "relaxed_in": "r²SCAN+rVV10", "starting_structure": "a calculated one from the Alexandria database"}, "ground_state": {"method": "r²SCAN+rVV10", "program": "our DFT code", "energy_above_hull_meV_per_atom": 61, "magnetic_order": "none"}, "notes_on_the_results": {"notes": ["Part of Sn 5p lies far down, among the s bands, which pull its lower mark down to −15.1 eV, and can pull its centre too, which comes out at −5.43 eV, so neither is given as a value.", "The highest energy at which Cs 5p holds most of the states is −7.24 eV, and the next band begins 0.05 eV above that."]}, "run_times": {"this_property": ["Our DFT code, r²SCAN+rVV10 single point with density of states (16 atoms, 48 k-points, 448-point k-mesh for the density of states): 33 s on 16 vCPUs (AMD EPYC)."]}}